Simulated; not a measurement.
{"formula": "Cu2Ag7", "space_group": "I4/mmm", "property": "orbital make-up of the electronic states", "method": {"name": "r²SCAN, with Löwdin's projections of the states", "program": "our DFT code", "known_error": "In our tests on 61 crystals, our DFT code and VASP agreed within 0.05 eV on a centre and 1 point on a share nine times in ten, but another choice of orbitals often changes a share by 10 to 60% of itself, and typically moves a centre by 0.1 eV, or by 0.3 for an early metal's d and 0.7 for a metal's p."}, "notes": ["Our DFT code projects the states on free atoms' orbitals, made orthogonal by Löwdin's method, and our own script averages over energy, so counts and shares are approximate.", "A shell's centre is the mean energy of the middle 80% of its filled states, over all its element's atoms, and its marks are the means around their 10% and 90% points. Its count includes its share of the bonds, so a formally empty shell has one too.", "Energies are from the Fermi level, and states are counted down to −12 eV. A shell may have gaps between its marks, so its centre is a mean and needn't be a level. Weight in a distant band can pull a mark far out, and the centre too.", "Densities of states are of both spins, and are converged to about 5%, except beside narrow peaks and in dips. Those at the Fermi level are averaged over about 0.1 eV, so beside a steep edge they take in its tail."], "caution": "Some of these results are doubtful; see the notes after them.", "values": {"filled_shells": {"Cu 3d": {"electrons_per_atom": 9.8, "centre_eV": -2.81, "lower_mark_eV": -4.4, "upper_mark_eV": -1.9}, "Ag 4d": {"electrons_per_atom": 9.9, "centre_eV": -4.81, "lower_mark_eV": -6.2, "upper_mark_eV": -3.4}}, "states_at_the_fermi_level_per_eV_per_atom": 0.27, "mean_states_per_eV_per_atom_in_ranges_from_the_fermi_level": {"−1.5 to 0 eV": 0.26, "−0.3 to 0 eV": 0.27, "0 to 0.3 eV": 0.27, "0 to 1.5 eV": 0.26}, "shares_at_the_fermi_level_percent": {"Ag 4d": 12, "Cu 3d": 7, "the rest": 81}, "states_at_the_fermi_level_per_eV_per_atom_of_its_element": {"Cu 3d": 0.083, "Ag 4d": 0.04}}, "structure": {"cell": {"a": 2.896, "c": 34.328}, "sites": [["Cu", "4e", 0, 0, 0.2303], ["Ag", "2a", 0, 0, 0], ["Ag", "4e", 0, 0, 0.1196], ["Ag", "4e", 0, 0, 0.3203], ["Ag", "4e", 0, 0, 0.4402]], "relaxed_in": "r²SCAN", "starting_structure": "a calculated one from the Open Quantum Materials Database"}, "ground_state": {"method": "r²SCAN", "program": "our DFT code", "energy_above_hull_meV_per_atom": 35, "magnetic_order": "none"}, "notes_on_the_results": {"notes": ["Within 1.5 eV of the Fermi level the density of states, per eV and atom and averaged over about 0.1 eV, is highest (0.29) at the lower end of that range. Within 1.5 eV of the Fermi level it is lowest (0.24) at −0.45 eV.", "The rest of the states lies in shells that aren't named, such as most elements' outer s, or in no orbital, as between the atoms. At the Fermi level it is so large that the named shells are a poor description. Most metals' empty p shells aren't projected on, so their neighbours' counts and shares take in part of that weight."]}, "run_times": {"this_property": ["Our DFT code, r²SCAN single point with density of states (9 atoms, 12×12×12 k-mesh, 23×23×23 k-mesh for the density of states): 1.7 min on 16 vCPUs (Intel Xeon)."]}}